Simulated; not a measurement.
{"formula": "Ag2HgSnSe3S", "space_group": "Cm", "property": "phonon spectrum", "method": {"name": "harmonic phonons by finite displacements in r²SCAN+rVV10", "program": "Our DFT code for the forces and phonopy 4.13 for the interpolation, with our own scripts for the force constants and sums", "known_error": "In our tests of r²SCAN, 11 of 136 crystals with a measured structure had an imaginary mode, and in 7 crystals whose lowest mode was at 20i to 73i cm⁻¹, VASP's lay within 9 cm⁻¹ of it."}, "notes": ["The force constants are from frozen waves at 6 distinct wavevectors, on a superlattice that is at least 11 Å across. The softest waves were calculated again with more k-points.", "The band gap in r²SCAN+rVV10 is too small for Born charges, so the LO–TO splitting is left out near Γ, and the top of each band of modes may be too low. So may the highest frequency, and any gap between the bands may be too wide or not be real.", "The zone's boundary is listed only where a wave doubles the cell.", "The dispersion's lines are in the reciprocal axes of the conventional cell, and run from Γ up to the wave that doubles the primitive cell. A point with * is interpolated, which is least sure for the lowest branches, and can make a real mode imaginary. Without the LO–TO splitting, its longitudinal modes may be too low at ζ = 0, and any interpolated point is less sure.", "A negative frequency is an imaginary one.", "Wavevectors q are in the reciprocal axes of the conventional cell. After ≡ comes the shortest equivalent one.", "The values leave out spin–orbit coupling.", "The remaining notes are on the crystal's structure and ground state.", "The ground state's two gaps alone don't show whether spin–orbit coupling has inverted the bands.", "r²SCAN+rVV10 puts Cu's and Ag's filled d levels too high, so such a compound's gap is typically 0.6 to 1.1 eV too narrow, and can close."], "caution": "Some of these results are doubtful; see the notes after them.", "structure": {"cell": {"a": 8.322, "b": 8.426, "c": 7.347, "beta": 124.2}, "sites": [["Ag", "4b", 0, 0.2289, 0], ["Hg", "2a", 0.5324, 0, 0.4838], ["Sn", "2a", 1.0208, 0, 0.4839], ["Se", "2a", 0.6487, 0, 0.2159], ["Se", "4b", 0.1242, 0.2418, 0.7356], ["S", "2a", 0.146, 0, 0.2554]], "relaxed_in": "r²SCAN+rVV10", "starting_structure": "a calculated one from the Open Quantum Materials Database"}, "values": {"has_imaginary_modes": true, "most_imaginary_frequency_cm-1": -11, "most_imaginary_at": "q = (0, 0, 1/2)", "highest_frequency_cm-1": 329, "optical_frequencies_at_gamma_cm-1": [13, 20, 31, 38, 52, 54, 98, 98, 109, 148, 149, 154, 161, 162, 165, 198, 219, 223, 238, 244, 323], "frequencies_at_zone_boundary_cm-1": {"q = (0, 0, 1/2)": [-11, 18, 21, 24, 28, 33, 46, 49, 80, 85, 106, 110, 148, 152, 154, 157, 164, 166, 198, 220, 228, 242, 244, 326], "q = (1/2, 1/2, 0)": [14, 20, 26, 29, 34, 45, 54, 54, 78, 91, 99, 109, 146, 153, 156, 156, 163, 168, 196, 221, 223, 244, 249, 326], "q = (1/2, 1/2, 1/2)": [15, 24, 28, 29, 35, 44, 49, 56, 83, 91, 100, 104, 147, 149, 153, 159, 164, 168, 196, 220, 229, 241, 246, 329], "q = (1, 0, 0) ≡ (0, 1, 0)": [15, 21, 23, 26, 26, 35, 44, 51, 85, 93, 99, 108, 141, 150, 152, 156, 161, 171, 202, 221, 226, 238, 244, 324], "q = (1, 0, 1/2)": [16, 22, 23, 23, 27, 37, 44, 48, 85, 93, 103, 107, 143, 145, 152, 159, 161, 170, 200, 222, 222, 243, 244, 327]}, "dispersion_cm-1": {"(ζ, 0, 0)": {"ζ = 0": [0, 0, 0, 13, 20, 31, 38, 52, 54, 98, 98, 109, 148, 149, 154, 161, 162, 165, 198, 219, 223, 238, 244, 323], "ζ = 1/12*": [-2, 8, 13, 14, 21, 31, 38, 52, 54, 98, 98, 109, 148, 149, 154, 160, 162, 165, 198, 219, 223, 239, 244, 323], "ζ = 1/4*": [9, 13, 25, 26, 29, 35, 40, 53, 55, 97, 100, 109, 150, 151, 155, 158, 163, 165, 197, 220, 225, 241, 245, 324], "ζ = 1/2*": [14, 18, 26, 29, 35, 41, 49, 53, 71, 94, 102, 107, 149, 155, 155, 158, 159, 167, 199, 222, 225, 245, 246, 326], "ζ = 3/4*": [16, 20, 25, 29, 30, 42, 45, 51, 84, 95, 97, 107, 144, 151, 154, 157, 160, 169, 202, 222, 224, 243, 245, 325], "ζ = 1": [15, 21, 23, 26, 26, 35, 44, 51, 85, 93, 99, 108, 141, 150, 152, 156, 161, 171, 202, 221, 226, 238, 244, 324]}, "(0, ζ, 0)": {"ζ = 0": [0, 0, 0, 13, 20, 31, 38, 52, 54, 98, 98, 109, 148, 149, 154, 161, 162, 165, 198, 219, 223, 238, 244, 323], "ζ = 1/12*": [-6, 6, 12, 13, 20, 31, 38, 52, 54, 97, 98, 109, 148, 150, 153, 161, 161, 166, 198, 219, 223, 238, 244, 323], "ζ = 1/4*": [9, 14, 16, 20, 27, 34, 41, 50, 56, 96, 99, 110, 146, 151, 153, 158, 161, 169, 197, 220, 224, 238, 243, 323], "ζ = 1/2*": [17, 18, 21, 28, 29, 41, 44, 56, 61, 92, 100, 110, 144, 149, 153, 157, 161, 172, 196, 220, 226, 238, 242, 323], "ζ = 3/4*": [17, 22, 23, 25, 29, 37, 45, 53, 78, 91, 100, 109, 142, 149, 153, 156, 162, 172, 200, 221, 227, 238, 243, 324], "ζ = 1": [15, 21, 23, 26, 26, 35, 44, 51, 85, 93, 99, 108, 141, 150, 152, 156, 161, 171, 202, 221, 226, 238, 244, 324]}, "(0, 0, ζ)": {"ζ = 0": [0, 0, 0, 13, 20, 31, 38, 52, 54, 98, 98, 109, 148, 149, 154, 161, 162, 165, 198, 219, 223, 238, 244, 323], "ζ = 1/8*": [8, 10, 13, 17, 25, 29, 39, 51, 53, 98, 99, 109, 148, 150, 154, 159, 163, 165, 198, 219, 224, 239, 244, 323], "ζ = 1/4*": [13, 15, 18, 20, 25, 33, 48, 49, 54, 97, 102, 109, 148, 150, 154, 158, 163, 165, 198, 220, 226, 239, 244, 324], "ζ = 3/8*": [-4, 18, 21, 23, 26, 33, 47, 50, 68, 93, 105, 110, 148, 151, 154, 157, 164, 166, 198, 220, 228, 241, 244, 326], "ζ = 1/2": [-11, 18, 21, 24, 28, 33, 46, 49, 80, 85, 106, 110, 148, 152, 154, 157, 164, 166, 198, 220, 228, 242, 244, 326]}}, "density_of_states": {"bin_width_cm-1": 20, "percent_of_modes": [6, 16, 11, 2, 8, 6, 0, 17, 8, 4, 1, 8, 8, 0, 0, 0, 4], "percent_imaginary": 0.2}, "mean_frequency_cm-1": null, "zero_point_energy_meV_per_atom": null, "vibrational_entropy_J_per_K_mol_atoms": null, "isochoric_heat_capacity_J_per_K_mol_atoms": null}, "ground_state": {"method": "r²SCAN+rVV10", "program": "our DFT code", "energy_above_hull_meV_per_atom": 24, "magnetic_order": "none"}, "notes_on_the_results": {"notes": ["With so small a gap the electrons are smeared by 0.15 eV, as a metal's are, which can put some of them across it.", "There are imaginary modes at 1 of the 6 wavevectors that were calculated. The lowest calculated mode is 11i cm⁻¹ at q = (0, 0, 1/2). It has 74% of its kinetic energy on Ag and 23% on Se. Ag moves furthest. So the crystal would probably distort at 0 K, unless zero-point motion prevents it. Heat can make such a structure stable, which harmonic phonons can't show.", "The sums over the modes don't count as values, since they need every mode to be real. With every imaginary mode, which is 0.2% of all, taken as a real one of the same size, the sums over the zone give a mean frequency of 126 cm⁻¹, a zero-point energy of 23.5 meV per atom, and at 298 K an entropy of 46.0 and a heat capacity of 23.9 J/(K·mol of atoms). The lowest gap in the spectrum runs from 110 to 141 cm⁻¹."]}, "run_times": {"this_property": ["Our DFT code, r²SCAN+rVV10 single point, 175 runs: from 25 s (8 atoms, 480 k-points) to 3.0 min (16 atoms, 480 k-points) on 16 vCPUs (AMD EPYC), summing to 4.2 h.", "phonopy, phonon spectrum and thermal properties from given force constants (8 atoms): 1 s on 4 vCPUs (Intel Xeon).", "phonopy, phonon density of states from given force constants (8 atoms): 1 s on 4 vCPUs (Intel Xeon).", "phonopy, phonon dispersion from given force constants (8 atoms): 1 s on 4 vCPUs (Intel Xeon).", "Together these used 67 vCPU-hours."]}}